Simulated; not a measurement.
{"formula": "CsPbScTe3", "space_group": "P2_1/m", "property": "relaxed structure and formation energy", "method": {"name": "r²SCAN+rVV10", "program": "our DFT code"}, "notes": ["A learned potential took the relaxation's first steps, and DFT finished it. No distortion of lower symmetry was looked for, except any that an order of spins or orbitals brings, so the crystal may be unstable against one.", "The values with spin–orbit coupling rest on a further run, with no atom moved. All the others leave it out. In our tests on six compounds, our DFT code and VASP differed by 0.01 eV per atom on average in the coupling's effect on the formation energy.", "The hull is built from a list of measured and predicted phases of these elements, in the same method. Most of those were relaxed by a learned potential and then loosely by DFT, which in a few left the potential's cell as it was.", "In our tests the cohesive energies of 22 transition metals missed by 0.4 eV per atom on average, and a compound carries its elements' errors in proportion.", "Without spin–orbit coupling, which lowers free atoms of Tl, Pb, Bi and Po, the cohesive energy is too high.", "A label such as Te1 counts that element's sites, in the structure's order.", "The formation energy is relative to bcc Cs, fcc Pb, hcp Sc (ferromagnetic in r²SCAN+rVV10, unlike the real metal; the moments lower that metal by about 40 meV per Sc atom) and trigonal Te.", "Our list of phases has no other structure of this formula, so none was compared.", "Its two gaps alone don't show whether spin–orbit coupling has inverted the bands.", "Without spin–orbit coupling, the gap in r²SCAN+rVV10 of a compound of Pb, Bi or Po can be far wider than the real one, as it is in PbTe and Bi₂Te₃.", "With spin–orbit coupling a gap in r²SCAN+rVV10 is usually too narrow, unless the bands are inverted, so it needn't be nearer the real one than the gap without."], "structure": {"cell": {"a": 10.136, "b": 4.349, "c": 10.727, "beta": 107.12}, "sites": [["Cs", "2e", 0.1866, 0.25, 0.2208], ["Pb", "2e", 0.1344, 0.25, 0.5562], ["Sc", "2e", 0.6345, 0.25, 0.1495], ["Te", "2e", 0.1536, 0.25, 0.8347], ["Te", "2e", 0.5622, 0.25, 0.8691], ["Te", "2e", 0.6603, 0.25, 0.4362]], "relaxed_in": "r²SCAN+rVV10", "before_relaxation": {"source": "a calculated one from the Alexandria database", "space_group": "P2_1/m", "cell": {"a": 9.865, "b": 4.39, "c": 11.866, "beta": 109.29}, "sites": [["Cs", "2e", 0.2119, 0.25, 0.2554], ["Pb", "2e", 0.1398, 0.25, 0.5718], ["Sc", "2e", 0.6303, 0.25, 0.1457], ["Te", "2e", 0.1485, 0.25, 0.8228], ["Te", "2e", 0.5803, 0.25, 0.8909], ["Te", "2e", 0.6428, 0.25, 0.405]]}}, "values": {"formation_energy_eV_per_atom": -1.1, "energy_above_hull_meV_per_atom": 53, "cohesive_energy_eV_per_atom": 3.7, "band_gap_eV": 0.94, "gap_is_direct": true, "least_direct_gap_eV": 0.94, "density_g_per_cm3": 5.64, "volume_Å3_per_atom": 37.66, "magnetic_order": "none", "formation_energy_with_spin_orbit_eV_per_atom": -1.081, "band_gap_with_spin_orbit_eV": 0.65, "least_direct_gap_with_spin_orbit_eV": 0.65, "dimensions_of_bonding": 3, "is_polar": false, "nearest_neighbours_Å": {"Sc–Te": 2.88, "Pb–Te": 2.94, "Cs–Te": 3.69}, "neighbours": {"Cs": "7 Te at 3.69 to 4.16 Å and 1 Pb at 3.79 Å [1 more Te at 4.68 Å]", "Pb": "3 Te (1 at 2.94 and 2 at 2.99 Å), 2 Pb at 3.42 Å and 1 Cs at 3.79 Å", "Sc": "6 Te at 2.88 to 3.03 Å [ScTe₆ octahedron, angles 86 to 96°]", "Te1": "1 Pb at 2.94 Å, 2 Sc at 3.03 Å and 3 Cs (2 at 3.97 and 1 at 4.06 Å)", "Te2": "3 Sc (1 at 2.88 and 2 at 2.92 Å) and 2 Cs at 3.69 Å", "Te3": "2 Pb at 2.99 Å, 1 Sc at 3.01 Å and 2 Cs at 4.16 Å"}, "shortest_distances_of_other_pairs_Å": {"Pb–Sc": 3.98}, "lowest_mixture_of_other_formulas": [{"formula": "CsScTe2", "space_group": "P6_3/mmc", "share_of_atoms": 0.667, "formation_energy_eV_per_atom": -1.485, "structure_is_from": "Alexandria"}, {"formula": "PbTe", "space_group": "Fm-3m", "share_of_atoms": 0.333, "formation_energy_eV_per_atom": -0.489, "structure_is_from": "the Materials Project"}], "energy_above_that_mixture_meV_per_atom": 53}, "notes_on_the_results": {"notes": ["Through its 3 Te, Pb shares edges with 2 Sc, and corners with 2 Pb (Pb–Te–Pb 93°). Through its 6 Te, Sc shares edges with 2 Pb and 4 Sc. That count leaves out Cs.", "No moments survive from a start with parallel spins.", "The band gap is direct, at Γ."], "on_the_method": {"known_error": "On compounds with a large volume per atom in our tests, it missed measured formation enthalpies by 0.06 eV per atom and volumes by 1.7% on average. Its competing phases and elements may have used any of our builds. Put on one zero, their energies agreed within 0.13 meV per atom in nine of ten, but about one magnetic run in fifty ended in another state."}}, "run_times": {"relaxation_and_ground_state": ["The learned potential PET-MAD, first guess at the structure, which DFT may not use (12 atoms): 10 s on 4 vCPUs (Intel Xeon).", "Our DFT code, r²SCAN+rVV10 single point, 2 runs (12 atoms, 24 k-points): 16 s and 35 s (spin-polarised) on 4 vCPUs (Intel Xeon).", "Our DFT code, r²SCAN+rVV10 single point (12 atoms, 96 k-points): 10 s on 16 vCPUs (Intel Xeon).", "Our DFT code, r²SCAN+rVV10 relaxation, 3 runs (12 atoms): from 12 s (84 k-points, 2 steps) to 75 s (48 k-points, 9 steps) on 16 vCPUs (Intel Xeon), summing to 1.7 min.", "Our DFT code, r²SCAN+rVV10 single point with band energies, 2 runs (12 atoms, 48 k-points): 7 s (bands at 116 k-points) and 12 s (bands at 11 k-points) on 16 vCPUs.", "Our DFT code, r²SCAN+rVV10+SOC single point with band energies, 2 runs (12 atoms, 24 k-points): 23 s (with a search for the band edges over many further k-points) and 30 s (bands at 13 k-points) on 16 vCPUs (Intel Xeon).", "Together these used 53 vCPU-minutes."]}}